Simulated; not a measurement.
{"conductor": "NiSi (MnP type)", "space_group": "Pnma", "boundary": "(011) twin boundary", "disorientation_deg": 62, "guest": "H as an interstitial", "series": ["The resistance that guests add to the (011) twin boundary of NiSi (MnP type)", "The resistance that H adds to conductors' grain boundaries"], "method": "Landauer transmission at zero bias between two semi-infinite perfect crystals, from plane-wave PAW DFT in our DFT code, in r²SCAN, PBEsol and LAK (the meta-GGA of Lebeda, Aschebrock and Kümmel), all on one structure. The junction's potential comes from a slab of 141 atoms, with about 15 Å or more of each crystal, k-points that span 38 Å or more, a Gaussian smearing of 0.1 eV and no search for lower electronic states. Each crystal's potential comes from a bulk run of its own. The plane waves fade out smoothly around 510 eV in r²SCAN, 480 eV in PBEsol and 570 eV in LAK. The conductance per area, G, is averaged over the electrons' energies at 300 K, with the atoms at rest, and is summed over 1,136 inequivalent k-points in r²SCAN, which the program refined. With G₁ and G₂ the perfect crystals' ballistic conductances, the specific resistance is 1/G − (1/G₁ + 1/G₂)/2, a formula that takes the arriving electrons' directions to be randomised. 1 fΩ m² is 10⁻¹⁵ Ω m². Those sizes and methods are of the cell with 3.01 guests per nm². The clean boundary has the same cutoffs, in its own repeat.", "structure_found_by": "The clean boundary is flat, ordered and at 0 K. 854 trials on interatomic potentials, ranked by the learned potential PET-MAD, proposed its forms, at the crystal's own composition. r²SCAN relaxed the best in a periodic bicrystal, whose boundaries are about 14 Å apart, and this is the lowest that ended soundly, or the simplest that ties with it. It was then set between two perfect crystals at r²SCAN's lattice, which were held at the offset of that bicrystal's grains, and r²SCAN relaxed the 20 Å between them again, in a slab with about 7 Å or more of each. At 1.51 guests per nm², a learned potential proposed the guest's sites, r²SCAN relaxed 8 of them, and the lowest sound one was taken. Each denser cell starts from that site in a smaller repeat, with no new search, so it needn't be the lowest form at its coverage, and whether it would form wasn't calculated. Every cell was relaxed as a bicrystal with guests at one of its two boundaries, whose grains could part and slide, and then between perfect crystals as the clean one was. The guests are an ordered array, and not a random one. The dilute guest had no moment over 0.1 μB, so no cell has spin.", "tests": "On 15 ordered grain boundaries in 11 conductors, 25 Å of each crystal in the slab changed the resistance by at most 0.5%. Relaxing a region about 10 Å thicker around each of those boundaries changed its resistance by at most 2%. As a second code, SIESTA with TBtrans repeated 200 of our smaller ordered boundaries in PBEsol, on the same structures and by the same formula. Of those, 95 had a guest, and 183 were drawn at random. It gave no result on 2 more. Our DFT code's whole resistance differed from SIESTA's by a median 1.3%, and by at most 20%. In seven null tests, in which the guest was the host's own atom in a shaken supercell, the resistance came within 1.5% of the clean boundary's, and our margin for a real change is twice that. Without the refined run, what the guests add in the main method moved by a median 0.2% of the clean boundary's resistance, and by at most 3%, in 51 cells of 19 cases. A null test at copper's coherent twin was then 3.6% off, so without that run the margin is 7% at a boundary that reflects under a tenth.", "lab_check": "We found no usable measurement of what a known amount of an impurity adds to a boundary's resistance. On elemental metals' clean boundaries this method missed its lab check, as in earlier studies, since real polycrystals resisted up to several times as much.", "the_dilute_site": {"about": "In r²SCAN, PBEsol and RPBE, on r²SCAN's structures, scaled to each method's lattice, at a fixed length and at 0 K. A negative energy favours the boundary over the guest's lowest such site in the bulk. In 20 tests, twice the area moved such an energy by about 0.04 eV on average (3 to 6% of the mean size), and by 0.2 eV at most. The lab check above isn't of these energies.", "sort": "an added atom", "distance_from_the_boundary's_plane_A": 1.83, "segregation_energy_eV": {"r²SCAN": -0.12, "PBEsol": -0.11, "RPBE": -0.11}}, "by_coverage": [{"guests_per_nm2": 1.51, "guests'_spacing_along_their_rows_and_between_those_A": [8.3, 8.0], "doubts": ["Some of these results are doubtful; see the notes after them."], "results": {"r²SCAN": {"specific_resistance_fOhm_m2": 1.83, "conductance_per_fOhm_m2": 0.2773, "perfect_crystal's_ballistic_conductance_per_fOhm_m2": 0.563, "percent_of_channels_reflected": 50.8, "program's_estimate_of_the_k_sum's_error_in_the_conductance_percent": 0.7}, "PBEsol": {"specific_resistance_fOhm_m2": 1.76, "conductance_per_fOhm_m2": 0.2843, "perfect_crystal's_ballistic_conductance_per_fOhm_m2": 0.57, "percent_of_channels_reflected": 50.1, "program's_estimate_of_the_k_sum's_error_in_the_conductance_percent": 0.7}, "LAK": {"specific_resistance_fOhm_m2": 1.88, "conductance_per_fOhm_m2": 0.2729, "perfect_crystal's_ballistic_conductance_per_fOhm_m2": 0.559, "percent_of_channels_reflected": 51.2, "program's_estimate_of_the_k_sum's_error_in_the_conductance_percent": 0.7}}, "clean_boundary's_specific_resistance_fOhm_m2": {"r²SCAN": 1.84, "PBEsol": 1.78, "LAK": 1.89}, "added_resistance_fOhm_m2": {"r²SCAN": -0.01, "PBEsol": -0.02, "LAK": -0.01}, "added_as_percent_of_the_clean": {"r²SCAN": 0, "PBEsol": -1, "LAK": 0}, "agreement": "The change is within our margin of 3% in every method.", "in_r²SCAN": {"guest's_neighbours_within_1.25_times_its_shortest_bonds_A": {"Ni": [1.66, 1.72, 1.95], "Si": [1.84, 2.1]}, "widening_over_the_clean_boundary_A": 0.05, "grains'_slide_from_the_start_A": 0.01, "largest_change_in_a_distance_under_3.5_A_from_the_start_A": 0.01, "guest's_Bader_charge_e": -0.31}, "notes_on_the_results": {"doubts": ["In r²SCAN and PBEsol and LAK this cell or the clean one lacks the second, refined self-consistent run, so their difference is less sure."]}}, {"guests_per_nm2": 3.01, "guests'_spacing_along_their_rows_and_between_those_A": [5.1, 6.5], "doubts": ["Some of these results are doubtful; see the notes after them."], "results": {"r²SCAN": {"specific_resistance_fOhm_m2": 1.93, "conductance_per_fOhm_m2": 0.2695, "perfect_crystal's_ballistic_conductance_per_fOhm_m2": 0.563, "percent_of_channels_reflected": 52.1, "program's_estimate_of_the_k_sum's_error_in_the_conductance_percent": 0.6}, "PBEsol": {"specific_resistance_fOhm_m2": 1.86, "conductance_per_fOhm_m2": 0.2769, "perfect_crystal's_ballistic_conductance_per_fOhm_m2": 0.57, "percent_of_channels_reflected": 51.4, "program's_estimate_of_the_k_sum's_error_in_the_conductance_percent": 0.6}, "LAK": {"specific_resistance_fOhm_m2": 1.99, "conductance_per_fOhm_m2": 0.2648, "perfect_crystal's_ballistic_conductance_per_fOhm_m2": 0.559, "percent_of_channels_reflected": 52.7, "program's_estimate_of_the_k_sum's_error_in_the_conductance_percent": 0.7}}, "clean_boundary's_specific_resistance_fOhm_m2": {"r²SCAN": 1.84, "PBEsol": 1.78, "LAK": 1.89}, "added_resistance_fOhm_m2": {"r²SCAN": 0.1, "PBEsol": 0.08, "LAK": 0.1}, "added_as_percent_of_the_clean": {"r²SCAN": 5, "PBEsol": 4, "LAK": 5}, "agreement": "All 3 methods with a value have it raise the resistance, by 4% to 5%.", "in_r²SCAN": {"guest's_neighbours_within_1.25_times_its_shortest_bonds_A": {"Ni": [1.65, 1.69, 2.06], "Si": [1.83]}, "widening_over_the_clean_boundary_A": 0.1, "grains'_slide_from_the_start_A": 0.07, "largest_change_in_a_distance_under_3.5_A_from_the_start_A": 0.13, "guest's_Bader_charge_e": -0.33}, "notes_on_the_results": {"doubts": ["In r²SCAN and PBEsol and LAK this cell or the clean one lacks the second, refined self-consistent run, so their difference is less sure."]}}], "the_boundary": {"about": "In r²SCAN, for the clean boundary in the periodic bicrystal. A bond joins unlike atoms within 2.94 Å. An atom is disturbed if its neighbours lie, as a root mean square, over a tenth of the shortest bond from their places in either grain.", "lattice_constants_A": [5.111, 3.345, 5.569], "energy_J_m2": 0.279, "excess_volume_A3_per_A2": 0.04, "repeat's_area_A2": 33.2, "the_boundary's_plane_is": "a glide plane", "disturbed_atoms_per_nm2": 12.0, "net_bonds_missing_per_nm2": 0.0, "shortest_distances_A": {"bicrystal": {"Ni–Ni": 2.6, "Ni–Si": 2.22, "Si–Si": 2.59}, "bulk": {"Ni–Ni": 2.64, "Ni–Si": 2.26, "Si–Si": 2.65}}}, "structure_at_3.01_guests_per_nm2": {"guest's_place_among_the_atoms_between_counted_from_0": 32, "repeat_in_the_plane_A": [[5.111, 0.0, 0.0], [0.0, 6.4961, 0.0]], "lower_crystal": {"fills_the_heights_below_A": 4.325, "vectors_A": [[5.111, 0.0, 0.0], [0.0, 6.4961, 0.0], [0.0, 1.7221, 2.8673]], "atoms_A": [["Ni", 3.873, 1.146, 8.451], ["Ni", 6.35, 4.395, 8.451], ["Ni", 8.905, 3.811, 8.801], ["Ni", 6.428, 0.563, 8.801], ["Si", 4.747, 4.037, 6.714], ["Si", 5.475, 2.511, 9.582], ["Si", 8.031, 0.92, 10.537], ["Si", 7.303, 2.446, 7.67]]}, "atoms_between_A": [["Si", 2.922, 3.953, 4.803], ["Si", 2.19, 0.704, 4.803], ["Ni", 3.871, 5.9, 5.588], ["Ni", 1.24, 2.652, 5.588], ["Ni", 3.796, 2.064, 5.923], ["Ni", 1.316, 5.312, 5.925], ["Si", 0.369, 0.766, 6.711], ["Si", 4.743, 4.012, 6.713], ["Si", 2.198, 2.418, 7.668], ["Si", 2.914, 5.664, 7.668], ["Ni", 3.874, 1.113, 8.433], ["Ni", 1.238, 4.362, 8.442], ["Ni", 1.318, 0.54, 8.799], ["Ni", 3.793, 3.787, 8.801], ["Si", 4.751, 5.733, 9.579], ["Si", 0.357, 2.483, 9.58], ["Si", 2.918, 0.89, 10.528], ["Si", 2.196, 4.136, 10.534], ["Ni", 1.243, 6.074, 11.311], ["Ni", 3.871, 2.831, 11.318], ["Ni", 1.334, 2.253, 11.662], ["Ni", 3.782, 5.51, 11.666], ["Si", 4.795, 0.948, 12.41], ["Si", 0.314, 4.19, 12.427], ["Si", 2.171, 5.732, 13.417], ["Si", 2.935, 2.51, 13.426], ["Ni", 1.273, 1.179, 14.304], ["Ni", 3.872, 4.42, 14.288], ["Ni", 3.816, 0.539, 14.396], ["Ni", 1.285, 3.819, 14.433], ["Si", 4.737, 2.465, 15.313], ["Si", 0.384, 5.81, 15.33], ["H", 3.859, 4.145, 16.329], ["Si", 2.782, 1.009, 16.337], ["Si", 2.043, 4.284, 16.475], ["Ni", 3.82, 5.588, 17.137], ["Ni", 1.175, 2.322, 17.183], ["Ni", 3.765, 2.893, 17.463], ["Ni", 1.25, 6.154, 17.508], ["Si", 4.69, 0.962, 18.304], ["Si", 0.314, 4.213, 18.362], ["Si", 2.862, 5.796, 19.254], ["Si", 2.158, 2.542, 19.261], ["Ni", 1.187, 0.599, 20.036], ["Ni", 3.826, 3.851, 20.036], ["Ni", 3.744, 1.17, 20.402], ["Ni", 1.277, 4.416, 20.431], ["Si", 0.307, 2.469, 21.182], ["Si", 4.708, 5.727, 21.185], ["Si", 2.141, 0.811, 22.131], ["Si", 2.888, 4.06, 22.14], ["Ni", 1.197, 5.359, 22.925], ["Ni", 3.826, 2.105, 22.927], ["Ni", 1.272, 2.699, 23.257], ["Ni", 3.751, 5.945, 23.264], ["Si", 4.701, 3.996, 24.048], ["Si", 0.324, 0.75, 24.047]], "upper_crystal": {"fills_the_heights_above_A": 24.526, "vectors_A": [[-5.111, 0.0, 0.0], [0.0, -6.4961, 0.0], [0.0, -1.7221, 2.8673]], "atoms_A": [["Ni", 6.305, 7.101, 20.049], ["Ni", 3.828, 3.853, 20.049], ["Ni", 1.272, 4.437, 20.4], ["Ni", 3.749, 7.685, 20.4], ["Si", 5.43, 4.211, 18.313], ["Si", 4.702, 5.737, 21.181], ["Si", 2.147, 7.328, 22.136], ["Si", 2.875, 5.802, 19.269]]}}, "run_times": ["r²SCAN relaxation between two leads, in our DFT code (96 atoms): 15 s on one H200.", "r²SCAN relaxation of a bicrystal and its third vector, in our DFT code, 4 runs (80 to 161 atoms): 42 to 274 s each on 32 vCPUs (AMD EPYC 9755).", "r²SCAN relaxation between two leads, in our DFT code, 2 runs (97 to 193 atoms): 82 to 810 s each on 32 vCPUs (AMD EPYC, AMD EPYC 9755).", "r²SCAN transmission in our DFT code, 3 runs (140 to 281 atoms): 69 to 390 s each on one H100.", "PBEsol transmission in our DFT code, 3 runs (140 to 281 atoms): 61 to 315 s each on one H100.", "LAK transmission in our DFT code, 3 runs (140 to 281 atoms): 76 to 415 s each on one H100."]}